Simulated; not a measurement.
{"formula": "Ca5Ge2P6", "space_group": "Pbam", "property": "phonon spectrum", "method": {"name": "harmonic phonons by finite displacements in r²SCAN", "program": "The DFT code for the forces and phonopy 4.13 for the interpolation, with our own scripts for the force constants and sums", "known_error": "In our tests of r²SCAN on insulators without moments, the highest optical frequency at Γ, without any longitudinal shift, was typically 1.3% from the measured one (91 crystals) and the entropy at 298 K 1.2% (62), with nine in ten within about 6 and 4%, but one soft polar mode was 30% too low."}, "notes": ["The force constants are from frozen waves at 8 distinct wavevectors, on a superlattice that is at least 7 Å across. The softest waves were calculated again with more k-points.", "On a superlattice under 10 Å across the displacements may be off by 5% or more, since it has few of the long waves on which they rest.", "The sums over the modes are given whether or not the crystal survives to each temperature, and leave out anharmonicity and thermal expansion.", "An instability between the calculated wavevectors could be missed, as could a weak one to a uniform strain.", "The Debye temperature is that of a Debye spectrum with the same mean frequency, and can lie far from the usual one, which rests on the sound waves.", "The dispersion's lines are in the reciprocal axes of the conventional cell, and run from Γ up to the wave that doubles the primitive cell. A point with * is interpolated, which is least sure for the lowest branches, and can make a real mode imaginary. On a superlattice under 10 Å across, a low mode with * can be off by half or more, as one was in our test of HfVGe. Without the LO–TO splitting, its longitudinal modes may be too low at ζ = 0, and any interpolated point is less sure.", "Wavevectors q are in the reciprocal axes of the conventional cell."], "caution": "Some of these results are doubtful; see the notes after them.", "values": {"has_imaginary_modes": false, "highest_frequency_cm-1": 368, "optical_frequencies_at_gamma_cm-1": [48, 64, 79, 82, 89, 93, 95, 95, 104, 104, 109, 111, 114, 118, 121, 123, 123, 124, 125, 131, 135, 138, 143, 144, 149, 151, 154, 154, 159, 176, 177, 179, 180, 181, 198, 202, 203, 207, 207, 207, 212, 212, 217, 221, 225, 230, 233, 244, 247, 250, 251, 255, 255, 255, 259, 261, 262, 266, 266, 273, 274, 280, 281, 295, 307, 313, 320, 320, 323, 325, 338, 344, 349, 363, 366], "frequencies_at_zone_boundary_cm-1": {"q = (0, 1/2, 0)": [31, 31, 39, 39, 73, 73, 82, 82, 94, 94, 99, 99, 105, 105, 109, 109, 111, 111, 125, 125, 130, 130, 133, 133, 138, 138, 151, 151, 152, 152, 156, 156, 177, 177, 180, 180, 193, 193, 200, 200, 210, 210, 211, 211, 217, 217, 229, 229, 230, 230, 245, 245, 251, 251, 255, 255, 259, 259, 261, 261, 270, 270, 271, 271, 284, 284, 303, 303, 318, 318, 323, 323, 332, 332, 349, 349, 367, 367], "q = (1/2, 0, 0)": [47, 47, 50, 50, 66, 66, 83, 83, 88, 88, 102, 102, 110, 110, 112, 112, 119, 119, 126, 126, 133, 133, 135, 135, 140, 140, 143, 143, 145, 145, 149, 149, 173, 173, 184, 184, 187, 187, 198, 198, 203, 203, 208, 208, 219, 219, 230, 230, 240, 240, 246, 246, 251, 251, 255, 255, 256, 256, 261, 261, 270, 270, 281, 281, 281, 281, 304, 304, 319, 319, 324, 324, 333, 333, 357, 357, 359, 359], "q = (1/2, 1/2, 0)": [52, 52, 60, 60, 68, 68, 71, 71, 97, 97, 101, 101, 104, 104, 112, 112, 122, 122, 126, 126, 129, 129, 136, 136, 141, 141, 143, 143, 144, 144, 145, 145, 176, 176, 177, 177, 197, 197, 198, 198, 205, 205, 206, 206, 220, 220, 233, 233, 238, 238, 245, 245, 250, 250, 255, 255, 259, 259, 260, 260, 264, 264, 275, 275, 286, 286, 311, 311, 312, 312, 327, 327, 329, 329, 355, 355, 361, 361], "q = (0, 0, 1/2)": [99, 100, 104, 107, 108, 114, 114, 116, 122, 127, 131, 133, 134, 134, 135, 142, 145, 146, 147, 148, 148, 153, 155, 165, 168, 168, 172, 172, 173, 173, 176, 178, 183, 186, 187, 189, 192, 199, 200, 203, 208, 208, 210, 213, 214, 215, 234, 238, 239, 242, 251, 256, 256, 259, 261, 262, 262, 271, 271, 273, 275, 277, 277, 278, 284, 285, 288, 294, 296, 297, 301, 304, 307, 309, 323, 325, 334, 336], "q = (0, 1/2, 1/2)": [100, 100, 106, 106, 114, 114, 115, 115, 116, 116, 134, 134, 135, 135, 139, 139, 147, 147, 149, 149, 157, 157, 158, 158, 160, 160, 174, 174, 176, 176, 178, 178, 180, 180, 191, 191, 193, 193, 198, 198, 208, 208, 214, 214, 216, 216, 237, 237, 238, 238, 254, 254, 257, 257, 262, 262, 272, 272, 272, 272, 273, 273, 278, 278, 284, 284, 291, 291, 297, 297, 304, 304, 307, 307, 324, 324, 335, 335], "q = (1/2, 0, 1/2)": [105, 105, 112, 112, 113, 113, 117, 117, 123, 123, 124, 124, 125, 125, 140, 140, 146, 146, 151, 151, 156, 156, 158, 158, 159, 159, 174, 174, 176, 176, 183, 183, 183, 183, 191, 191, 192, 192, 197, 197, 209, 209, 211, 211, 217, 217, 246, 246, 246, 246, 250, 250, 251, 251, 258, 258, 264, 264, 270, 270, 277, 277, 278, 278, 285, 285, 292, 292, 297, 297, 302, 302, 309, 309, 324, 324, 335, 335], "q = (1/2, 1/2, 1/2)": [106, 106, 110, 110, 112, 112, 117, 117, 122, 122, 125, 125, 126, 126, 140, 140, 147, 147, 152, 152, 155, 155, 159, 159, 159, 159, 172, 172, 177, 177, 178, 178, 182, 182, 191, 191, 193, 193, 201, 201, 207, 207, 209, 209, 218, 218, 245, 245, 248, 248, 250, 250, 251, 251, 258, 258, 264, 264, 270, 270, 277, 277, 280, 280, 284, 284, 293, 293, 297, 297, 304, 304, 308, 308, 325, 325, 335, 335]}, "dispersion_cm-1": {"(ζ, 0, 0)": {"ζ = 0": [0, 0, 0, 48, 64, 79, 82, 89, 93, 95, 95, 104, 104, 109, 111, 114, 118, 121, 123, 123, 124, 125, 131, 135, 138, 143, 144, 149, 151, 154, 154, 159, 176, 177, 179, 180, 181, 198, 202, 203, 207, 207, 207, 212, 212, 217, 221, 225, 230, 233, 244, 247, 250, 251, 255, 255, 255, 259, 261, 262, 266, 266, 273, 274, 280, 281, 295, 307, 313, 320, 320, 323, 325, 338, 344, 349, 363, 366], "ζ = 1/4*": [24, 25, 46, 54, 68, 71, 76, 78, 86, 100, 102, 104, 109, 110, 114, 115, 119, 120, 124, 124, 125, 129, 132, 133, 139, 140, 145, 146, 148, 150, 151, 156, 173, 174, 180, 183, 185, 194, 199, 202, 204, 205, 206, 211, 213, 222, 226, 227, 234, 242, 244, 247, 250, 251, 254, 255, 255, 259, 260, 262, 266, 266, 277, 278, 281, 281, 298, 309, 314, 319, 320, 326, 328, 336, 347, 352, 363, 366], "ζ = 1/2": [47, 47, 50, 50, 66, 66, 83, 83, 88, 88, 102, 102, 110, 110, 112, 112, 119, 119, 126, 126, 133, 133, 135, 135, 140, 140, 143, 143, 145, 145, 149, 149, 173, 173, 184, 184, 187, 187, 198, 198, 203, 203, 208, 208, 219, 219, 230, 230, 240, 240, 246, 246, 251, 251, 255, 255, 256, 256, 261, 261, 270, 270, 281, 281, 281, 281, 304, 304, 319, 319, 324, 324, 333, 333, 357, 357, 359, 359]}, "(0, ζ, 0)": {"ζ = 0": [0, 0, 0, 48, 64, 79, 82, 89, 93, 95, 95, 104, 104, 109, 111, 114, 118, 121, 123, 123, 124, 125, 131, 135, 138, 143, 144, 149, 151, 154, 154, 159, 176, 177, 179, 180, 181, 198, 202, 203, 207, 207, 207, 212, 212, 217, 221, 225, 230, 233, 244, 247, 250, 251, 255, 255, 255, 259, 261, 262, 266, 266, 273, 274, 280, 281, 295, 307, 313, 320, 320, 323, 325, 338, 344, 349, 363, 366], "ζ = 1/4*": [16, 20, 38, 43, 55, 80, 83, 93, 95, 97, 98, 99, 103, 108, 108, 109, 113, 118, 123, 125, 126, 129, 131, 134, 136, 143, 145, 149, 153, 153, 156, 158, 176, 177, 179, 179, 190, 199, 199, 202, 207, 208, 211, 212, 213, 217, 224, 226, 232, 232, 244, 246, 250, 251, 255, 255, 256, 259, 262, 262, 264, 270, 271, 273, 282, 283, 298, 307, 315, 319, 321, 323, 330, 335, 347, 349, 364, 368], "ζ = 1/2": [31, 31, 39, 39, 73, 73, 82, 82, 94, 94, 99, 99, 105, 105, 109, 109, 111, 111, 125, 125, 130, 130, 133, 133, 138, 138, 151, 151, 152, 152, 156, 156, 177, 177, 180, 180, 193, 193, 200, 200, 210, 210, 211, 211, 217, 217, 229, 229, 230, 230, 245, 245, 251, 251, 255, 255, 259, 259, 261, 261, 270, 270, 271, 271, 284, 284, 303, 303, 318, 318, 323, 323, 332, 332, 349, 349, 367, 367]}, "(0, 0, ζ)": {"ζ = 0": [0, 0, 0, 48, 64, 79, 82, 89, 93, 95, 95, 104, 104, 109, 111, 114, 118, 121, 123, 123, 124, 125, 131, 135, 138, 143, 144, 149, 151, 154, 154, 159, 176, 177, 179, 180, 181, 198, 202, 203, 207, 207, 207, 212, 212, 217, 221, 225, 230, 233, 244, 247, 250, 251, 255, 255, 255, 259, 261, 262, 266, 266, 273, 274, 280, 281, 295, 307, 313, 320, 320, 323, 325, 338, 344, 349, 363, 366], "ζ = 1/4*": [60, 69, 92, 93, 95, 97, 102, 107, 111, 113, 114, 119, 121, 121, 121, 122, 131, 143, 145, 145, 145, 151, 153, 156, 157, 157, 158, 164, 165, 169, 170, 178, 178, 179, 182, 186, 188, 192, 196, 196, 202, 206, 207, 210, 210, 217, 228, 229, 237, 243, 251, 253, 257, 258, 260, 260, 261, 261, 262, 267, 268, 268, 274, 281, 285, 287, 296, 299, 301, 302, 303, 304, 311, 321, 334, 340, 344, 346], "ζ = 1/2": [99, 100, 104, 107, 108, 114, 114, 116, 122, 127, 131, 133, 134, 134, 135, 142, 145, 146, 147, 148, 148, 153, 155, 165, 168, 168, 172, 172, 173, 173, 176, 178, 183, 186, 187, 189, 192, 199, 200, 203, 208, 208, 210, 213, 214, 215, 234, 238, 239, 242, 251, 256, 256, 259, 261, 262, 262, 271, 271, 273, 275, 277, 277, 278, 284, 285, 288, 294, 296, 297, 301, 304, 307, 309, 323, 325, 334, 336]}}, "density_of_states": {"bin_width_cm-1": 20, "percent_of_modes": [0, 0, 1, 2, 4, 8, 9, 11, 8, 8, 8, 4, 9, 10, 6, 6, 4, 2, 0]}, "mean_frequency_cm-1": 203, "mean_frequency_by_element_cm-1": {"Ca": 173, "Ge": 174, "P": 238}, "debye_temperature_of_the_mean_frequency_K": 390, "widest_gap_cm-1": 0, "zero_point_energy_meV_per_atom": 37.8, "vibrational_free_energy_meV_per_atom": {"50 K": 38, "100 K": 35, "200 K": 21, "298 K": -4, "600 K": -122, "1000 K": -338}, "vibrational_entropy_J_per_K_mol_atoms": {"50 K": 1.8, "100 K": 7.9, "200 K": 19.9, "298 K": 28.6, "600 K": 45.2, "1000 K": 57.8}, "isochoric_heat_capacity_J_per_K_mol_atoms": {"50 K": 4.7, "100 K": 13.2, "200 K": 20.6, "298 K": 22.8, "600 K": 24.4, "1000 K": 24.7}, "isochoric_specific_heat_at_298_K_J_per_g_K": 0.558, "mean_on_site_force_constant_N_per_m": {"Ca": 78, "Ge": 162, "P": 113}, "rms_displacement_along_one_axis_at_298_K_Å": {"Ca": 0.098, "Ge": 0.085, "P": 0.09}, "rms_displacement_along_one_axis_at_0_K_Å": {"Ca": 0.053, "Ge": 0.041, "P": 0.052}, "rms_displacement_by_axis_at_298_K_Å": {"Ca": {"a": 0.098, "b": 0.097, "c": 0.099}, "Ge": {"a": 0.083, "b": 0.087, "c": 0.085}, "P": {"a": 0.088, "b": 0.092, "c": 0.089}}}, "structure": {"cell": {"a": 10.996, "b": 13.564, "c": 3.9}, "sites": [["Ca", "2a", 0, 0, 0], ["Ca", "4g", 0.071, 0.2481, 0], ["Ca", "4g", 0.161, 0.5073, 0], ["Ge", "4h", 0.1784, 0.7175, 0.5], ["P", "4g", 0.1821, 0.8263, 0], ["P", "4h", 0.0123, 0.6134, 0.5], ["P", "4h", 0.1587, 0.101, 0.5]], "relaxed_in": "r²SCAN", "starting_structure": "a calculated one from the Alexandria database"}, "ground_state": {"method": "r²SCAN", "program": "dft", "energy_above_hull_meV_per_atom": 49, "magnetic_order": "none"}, "notes_on_the_results": {"notes": ["With so small a gap the electrons are smeared by 0.15 eV, as a metal's are, which can put some of them across it.", "The band gap in r²SCAN is too small for Born charges, so the LO–TO splitting is left out near Γ, and the top of each band of modes may be too low. So may the highest frequency, and any gap between the bands may be too wide or not be real.", "The zone's boundary is listed only where a wave doubles the cell. The softest mode there has 35% of its kinetic energy on Ca, 33% on P and 32% on Ge, and moves the atoms mostly along c.", "The spectrum has no gap wider than 6 cm⁻¹.", "The remaining notes are on the crystal's structure and ground state.", "In r²SCAN, a gap as narrow as this crystal's is often half the real one, or less."]}, "run_times": {"this_property": ["r²SCAN single point, 127 runs: from 23 s (26 atoms, 96 k-points) to 9.8 min (52 atoms, 160 k-points) on 16 vCPUs, summing to 4.9 h.", "phonopy, phonon spectrum and thermal properties from given force constants (26 atoms): 2 s on 4 vCPUs (AMD EPYC).", "phonopy, phonon density of states from given force constants (26 atoms): 2 s on 4 vCPUs (AMD EPYC).", "phonopy, phonon dispersion from given force constants (26 atoms): 2 s on 4 vCPUs (AMD EPYC).", "Together these used 79 vCPU-hours."]}}